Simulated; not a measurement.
{"formula": "Ba2Ca2P2O", "space_group": "I4/mmm", "property": "Seebeck coefficient against doping and temperature", "of": {"carriers": "holes"}, "method": {"name": "Boltzmann equation at a constant relaxation time, on r²SCAN's bands with spin–orbit coupling and without rVV10", "program": "The DFT code and BoltzTraP2 26.3.1", "known_error": "In our tests on 18 doped crystals with gaps under 1 eV in r²SCAN, it missed 76 measured coefficients by 24 μV/K in the median, and nine in ten by under 100. Our checks add no k-points between the lines that a note describes, so a value can occasionally be off by several times what they show, above all where many bands cross near an edge, as in a supercell."}, "notes": ["Each mass is that of one parabolic band with as many holes and the same conductivity or Seebeck coefficient. Those are of the holes alone, and count the undoped crystal's own among them.", "The values without an axis are for grains of all orientations side by side.", "While one sign of carrier conducts, the coefficient depends on how the relaxation time changes with energy, and not on its length. The second set of values has scattering in proportion to the density of states, which in doped crystals missed measurements by more, nearly always falling short, and sometimes had the wrong sign.", "Doping only moves the Fermi level in the static crystal's bands, which is crude at 10²¹ per cm³. Phonon drag and polarons are left out, and whether the crystal can be so doped or so heated isn't calculated."], "caution": "Some of these results are doubtful; see the notes after them.", "values": {"net_doping_per_cm3": [1e+18, 1e+19, 1e+20, 1e+21], "seebeck_coefficient_microvolt_per_K": {"300 K": [413, 228, 105, 27], "600 K": [546, 352, 183, 81], "900 K": [336, 434, 255, 125]}, "seebeck_coefficient_with_scattering_by_density_of_states_microvolt_per_K": {"300 K": [338, 153, 39, -70], "600 K": [446, 254, 91, -28], "900 K": [35, 317, 146, 6]}, "seebeck_coefficient_by_axis_microvolt_per_K": {"a": {"300 K": [413, 228, 106, 24], "600 K": [547, 353, 184, 80], "900 K": [334, 434, 255, 125]}, "c": {"300 K": [416, 229, 91, null], "600 K": [536, 342, 171, 95], "900 K": [358, 427, 249, 130]}}, "conductivity_over_relaxation_time_1e18_per_ohm_m_s": {"300 K": [0.068, 0.65, 5.6, 27], "600 K": [0.054, 0.53, 4.8, 25], "900 K": [0.06, 0.39, 3.6, 23]}, "conductivity_over_relaxation_time_by_axis_1e18_per_ohm_m_s": {"a": {"300 K": [0.093, 0.9, 7.8, 37], "600 K": [0.075, 0.74, 6.6, 35], "900 K": [0.083, 0.55, 5.0, 32]}, "c": {"300 K": [0.016, 0.16, 1.3, null], "600 K": [0.012, 0.12, 1.0, 5.3], "900 K": [0.013, 0.085, 0.77, 4.8]}}, "undoped_seebeck_coefficient_microvolt_per_K": {"600 K": -143, "900 K": -136}, "undoped_seebeck_coefficient_with_scattering_by_density_of_states_microvolt_per_K": {"600 K": -397, "900 K": -328}, "undoped_seebeck_coefficient_by_axis_microvolt_per_K": {"a": {"600 K": -144, "900 K": -140}, "c": {"600 K": -130, "900 K": -87}}, "undoped_conductivity_over_relaxation_time_1e18_per_ohm_m_s": {"600 K": 0.0024, "900 K": 0.052}, "undoped_conductivity_over_relaxation_time_by_axis_1e18_per_ohm_m_s": {"a": {"600 K": 0.0033, "900 K": 0.073}, "c": {"600 K": 0.00053, "900 K": 0.011}}, "undoped_carriers_of_each_sign_per_cm3": {"600 K": 1.7e+16, "900 K": 4.6e+17}, "fermi_level_below_the_valence_band_top_eV": {"300 K": [-0.06, 0.01, 0.12, 0.32], "600 K": [-0.18, -0.06, 0.08, 0.29], "900 K": [-0.34, -0.18, 0.01, 0.25]}, "conductivity_mass_in_electron_masses": {"300 K": [0.42, 0.43, 0.5, 1.1], "600 K": [0.52, 0.53, 0.59, 1.1], "900 K": [0.72, 0.72, 0.78, 1.2]}, "seebeck_mass_in_electron_masses": {"300 K": [0.54, 0.57, 0.82, null], "600 K": [0.76, 0.77, 0.89, 1.4], "900 K": [1.0, 1.0, 1.1, 1.6]}, "highest_power_factor_over_relaxation_time_1e10_W_per_m_K2_s": {"300 K": 6.4, "600 K": 17, "900 K": 36}, "doping_at_that_power_factor_per_cm3": {"300 K": 2e+20, "600 K": 2e+20, "900 K": 1e+21}, "seebeck_coefficient_at_that_power_factor_microvolt_per_K": {"300 K": 86, "600 K": 134, "900 K": 125}, "with_a_coefficient_of_at_least_100_microvolt_per_K": {"highest_power_factor_over_relaxation_time_1e10_W_per_m_K2_s": {"300 K": 6.3}, "doping_at_that_power_factor_per_cm3": {"300 K": 1e+20}, "seebeck_coefficient_at_that_power_factor_microvolt_per_K": {"300 K": 100}}, "gap_of_these_bands_eV": 0.75}, "structure": {"cell": {"a": 4.629, "c": 16.609}, "sites": [["Ba", "4e", 0, 0, 0.1706], ["Ca", "4c", 0, 0.5, 0], ["P", "4e", 0, 0, 0.3759], ["O", "2a", 0, 0, 0]], "relaxed_in": "r²SCAN+rVV10", "starting_structure": "a calculated one, made by putting other elements into a structure from the Materials Project or the Crystallography Open Database and relaxing it with the learned potential PET-OMat"}, "ground_state": {"method": "r²SCAN+rVV10", "program": "dft", "energy_above_hull_meV_per_atom": 0, "magnetic_order": "none"}, "notes_on_the_results": {"notes": ["The undoped crystal's own electrons and holes change the coefficient by 10 μV/K or more up to 10¹⁸ per cm³ at 900 K, and the second set's often at heavier doping and lower temperature too. Those values hang on the gap, and on giving electrons and holes the same relaxation time. r²SCAN usually makes a gap too narrow. HSE06 gives these bands a gap of 1.09 eV.", "The bands have a gap of 0.75 eV, against a gap of 0.80 eV without spin–orbit coupling.", "Within 0.3 eV of their top, the valence bands have maxima at the zone-boundary point k = (0, 0, 1) (one valley) and at the zone-boundary point k = (0, 0, 1) (one valley, 0.09 eV lower). Here k is in the reciprocal axes of the conventional cell. Valleys with a barrier of under 15 meV between them count as one. Where two bands cross, the interpolation can make the crossing look like a valley.", "The sums count the calculated bands' states within 1.2 eV of the band edges, with BoltzTraP2's limit on the Fermi function's argument (fd._FD_XMAX) set to 60. For the second set, our script finds the mean squared velocity at each energy in bins of 0.005 meV, on up to eight randomly shifted k-meshes.", "BoltzTraP2 interpolated the bands from 199 k-points that symmetry leaves distinct, and misses further points near the edges by about 2 meV. The crystal's lattice planes lie up to 8.3 Å apart, so each k-point near a band edge was put on a line of 12 across the zone, at right angles to those planes. As a check, the sums were repeated with lines of half as many, and with a Fourier series that is smoother from one line to the next, each time with other random shifts. That changes the given tables of Seebeck coefficients and conductivities by 4% or less, with a coefficient's size taken as at least 86 μV/K and at most 500. Any that it changes by over 5%, or doesn't give, is null, as is an axis's coefficient wherever its conductivity is. So is any mass or power factor that rests on one, or itself changes by over 10%, or whose best doping isn't settled.", "The undoped values hang on the gap, and the coefficient above all on the assumption that electrons and holes have the same relaxation time. At 600 K they hold only for a perfect crystal, since a real one's defects can outnumber so few carriers. At 300 K so few carriers cross the gap that they aren't given.", "The highest power factor is sought among the dopings of 10¹⁷ to 10²¹ per cm³ that give the coefficient the carriers' own sign, and leave the Fermi level within 0.5 eV of the gap. At 900 K it is still rising at one of those limits. At 300 K its coefficient is under 100 μV/K in size, so the carriers' own conduction of heat would leave a poor thermoelectric.", "The remaining notes are on the crystal's structure and ground state.", "At its size, the gap in r²SCAN+rVV10 is typically 20 to 40% too narrow, by our tests, and can be under half the real one."]}, "run_times": {"this_property": ["r²SCAN single point, 2 runs (7 atoms): 8 s (75 k-points) and 11 s (243 k-points) on 4 vCPUs (AMD EPYC).", "r²SCAN single point with band energies, 2 runs (7 atoms, 147 k-points): 8 s (bands at 3 k-points) and 16 s (bands at 88 k-points) on 4 vCPUs (AMD EPYC).", "r²SCAN+SOC single point with band energies, 3 runs (7 atoms, 100 k-points): from 9 s (bands at 30 k-points) to 17 s (bands at 43 k-points) on 16 vCPUs (Intel Xeon), summing to 36 s.", "r²SCAN+SOC single point with band energies (7 atoms, 100 k-points, bands at 122 k-points): 2.0 min on 4 vCPUs (Intel Xeon).", "BoltzTraP2, band interpolation and Boltzmann transport, 3 runs (7 atoms, 7 bands): from 12 s to 17 s (both of those: 199 irreducible k-points) on 4 vCPUs (AMD EPYC), summing to 41 s.", "BoltzTraP2, band interpolation and search for valleys (7 atoms, 7 bands, 83 irreducible k-points): 3 s on 4 vCPUs (AMD EPYC).", "Together these used 23 vCPU-minutes."]}}